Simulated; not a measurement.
{"formula": "Cr5B3", "space_group": "I4/mcm", "property": "relaxed structure and ground state", "method": {"name": "PBE+D3", "program": "dft", "in_general": "The crystal is relaxed with density functional theory in a plane-wave PAW code, using PBE+D3, with spin. That is PBE, a GGA functional, with the D3(BJ) correction for dispersion forces. DFT starts from a learned potential's guess (PET-MAD or PET-OMat) where that lies near the starting structure, and from the starting structure too where the guess goes far. A few collinear magnetic orders are tried wherever a moment survives, and the relaxation keeps the starting symmetry unless such an order lowers it. All this is at 0 K, for perfectly ordered crystals, without zero-point energy, spin–orbit coupling or a Hubbard U."}, "values": {"volume_Å3_per_atom": 8.95, "density_g_per_cm3": 6.79, "formation_energy_eV_per_atom": -0.458, "band_gap_eV": 0.0, "magnetic_order": "none"}, "structure": {"cell": {"a": 5.388, "c": 9.859}, "sites": [["Cr", "4c", 0, 0, 0], ["Cr", "16l", 0.1709, 0.6709, 0.1464], ["B", "4a", 0, 0, 0.25], ["B", "8h", 0.3818, 0.8818, 0]], "relaxed_in": "PBE+D3", "starting_structure": "a calculated one from the Materials Project", "before_relaxation": {"space_group": "I4/mcm", "cell": {"a": 5.41, "c": 9.864}, "sites": [["Cr", "4c", 0, 0, 0], ["Cr", "16l", 0.1711, 0.6711, 0.146], ["B", "4a", 0, 0, 0.25], ["B", "8h", 0.3819, 0.8819, 0]]}}, "notes_on_the_results": {"notes": ["Relaxed Cr₅B₃: space group I4/mcm, 16 atoms in the primitive cell, 8.95 Å³ per atom, 6.79 g/cm³", "Neighbours: Cr1 has 6 B (4 at 2.15 and 2 at 2.46 Å) and 8 Cr at 2.47 Å [CrB₆ octahedron, uneven bonds]. Cr2 has 5 B (2 at 2.14, 1 at 2.16 and 2 at 2.24 Å) and 11 Cr at 2.37 to 2.89 Å. B1 has 10 Cr (8 at 2.24 and 2 at 2.46 Å). B2 has 1 B at 1.80 Å and 8 Cr (4 at 2.14, 2 at 2.15 and 2 at 2.16 Å).", "Formation energy: −0.458 eV per atom, from antiferromagnetic bcc Cr (space group Im-3m) and α-rhombohedral B (space group R-3m).", "Magnetism: no moments. No lower state came from starting with parallel or opposed spins.", "Band gap (PBE+D3): none, so it is a metal. The density of states at the Fermi level, averaged over about 0.1 eV, is 0.75 per eV per atom."]}, "run_times": {"this_calculation": ["The learned potential PET-OMat, first guess at the structure, which DFT may not use (16 atoms): 9 s on 4 vCPUs (AMD EPYC).", "PBE+D3 single point, 16 runs: from 4 s (16 atoms, 245 k-points, light settings) to 17 s (16 atoms, 200 k-points, spin-polarised, light settings) on 4 vCPUs (AMD EPYC), summing to 2.8 min.", "PBE+D3 single point, 4 runs (spin-polarised, light settings): from 6 s (16 atoms, 245 k-points) to 11 s (32 atoms, 128 k-points) on 16 vCPUs (AMD EPYC), summing to 36 s.", "PBE+D3 relaxation (16 atoms, 245 k-points, 6 steps): 9 s on 4 vCPUs (AMD EPYC).", "PBE+D3 single point with band energies (16 atoms, 300 k-points, bands at 153 k-points): 12 s on 16 vCPUs (Intel Xeon).", "s-dftd3, D3 dispersion energies at several volumes (16 atoms): 1 s on 4 vCPUs (AMD EPYC).", "Together these used 25 vCPU-minutes."]}}